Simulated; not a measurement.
{"material": "amorphous Sb₁₆Te₄₄Se₄₀", "family": "selector and phase-change alloys", "design": {"base": "Te", "second": "Sb", "second_percent": 16, "third": "Se", "third_percent": 40, "fourth": null, "fourth_percent": 0}, "nominal_atomic_percent": {"Sb": 16.0, "Se": 40.0, "Te": 44.0}, "method": "One cell of this glass, which learned potentials quenched from the melt and DFT then relaxed. One cell's values scatter about the glass's. The melts were cooled under a load, which was chosen to bring six trial glasses near their measured densities. So fast a quench leaves more disorder than a real glass has, and the composition may really crystallise or unmix. VASP then calculated the cells in r²SCAN+rVV10 at one k-point, without spin. A cell counts as relaxed if no force is over 0.15 eV/Å. A learned potential proposes how the ions follow a strain or a field, and directions in which it slides are pinned. That can leave one cell's modulus a fifth too high. The moduli are Voigt's averages, an upper bound. Neighbours are counted within 0.4 Å of the sum of their covalent radii but not across four-membered rings, and their means are over the atoms. The mean bond length averages each kind of bond's median. The formation energy is from the elements' crystals and molecules, whose runs had their own cutoff and k-meshes, with no correction. The electrons' responses are plain r²SCAN's. The spectrum is of independent electrons on a finer mesh, with the empty bands raised by HSE06's shift. Tauc's line is fitted where α is 100,000 to 400,000 per cm. The index is at 1550 nm, from that spectrum alone. The index leaves out the defects' absorption, below the Tauc gap or under 0.25 eV in r²SCAN. A nearly gapless cell's index can be a fifth from the others'.", "check_against_measurements": {"summary": "Against measurements on chalcogenide films and glasses, this method's mean error, and its root-mean-square error in a change, were: density 3% low and 4% (32 cases, and 1 with no value); Young's modulus 14% low and 20% (32 cases); index 7% high and 11% (18 cases); dielectric constant κ 4% high and 24% (8 cases, and 2 with no value); Tauc gap 22% low and 29% (27 cases). Over amorphous materials of all sorts, they were 1% high and 2% for 50 bond lengths, and 1% high and 13% for 53 coordination numbers. Between like materials the Tauc gap did no better than predicting no change. There were too few cases to judge dielectric constant κ. No formation energy or thermal conductivity was compared.", "properties": {"density": {"bar": "met", "least_change_taken_as_resolved": "10%"}, "Young's modulus": {"bar": "missed, with an error in a change of 20%, against a bar of 13% and 44% for predicting no change", "least_change_taken_as_resolved": "22%"}, "refractive index": {"bar": "missed, with an error in a change of 11%, against a bar of 3.5% and 22% for predicting no change", "least_change_taken_as_resolved": "13%"}, "mean bond length": {"bar": "missed, with an error in a change of 2.7% among films, against a bar of 2% and 22% for predicting no change", "least_change_taken_as_resolved": "4%"}, "mean coordination number": {"bar": "missed, with an error in a change of 13% (15% among films), against a bar of 10% and 69% for predicting no change", "least_change_taken_as_resolved": "17%"}}, "failed": {"Tauc gap, between like materials": "an error in a change of 29%, against a bar of 9% and 24% for predicting no change"}}, "atoms_in_the_cell": {"Sb": 16, "Se": 40, "Te": 44}, "density_g_per_cm3": 5.368, "youngs_modulus_gpa": 19.392, "mean_coordination": 2.32, "mean_bond_length_angstrom": 2.687, "formation_energy_ev_per_atom": -0.002, "bulk_modulus_gpa": 17.026, "shear_modulus_gpa": 7.401, "failures": [], "structure_from_the_learned_potential": {"cubic_cell_side_angstrom": 14.767, "positions_angstrom": {"Sb": [[2.847, 6.442, 0.807], [5.481, 14.15, 7.906], [2.049, 2.915, 8.255], [1.89, 1.627, 4.744], [14.698, 4.496, 2.918], [1.184, 5.871, 10.417], [13.644, 8.615, 14.225], [4.141, 9.963, 2.033], [8.973, 2.201, 12.011], [11.91, 6.118, 0.609], [5.239, 13.219, 4.178], [7.534, 1.943, 5.752], [5.99, 14.45, 11.364], [7.461, 1.277, 1.969], [5.931, 3.11, 9.584], [0.72, 13.234, 3.64]], "Se": [[11.009, 9.445, 14.055], [7.533, 13.925, 6.359], [2.72, 7.915, 2.956], [6.137, 11.458, 8.002], [7.635, 4.88, 6.004], [5.87, 7.105, 0.342], [13.911, 1.755, 14.176], [5.967, 12.503, 1.065], [1.95, 12.262, 1.53], [3.313, 4.071, 2.413], [6.206, 7.172, 10.013], [9.343, 6.473, 0.718], [7.281, 0.663, 13.367], [0.323, 5.506, 0.602], [6.774, 3.436, 0.639], [5.057, 2.166, 7.262], [9.267, 2.178, 3.574], [12.122, 4.346, 2.48], [1.338, 4.029, 12.256], [12.176, 4.665, 13.255], [7.946, 1.41, 9.576], [14.124, 9.908, 1.835], [4.306, 1.634, 11.003], [0.129, 1.84, 2.8], [14.273, 7.389, 7.533], [3.584, 13.725, 6.183], [1.988, 8.456, 13.899], [9.733, 13.815, 2.764], [9.43, 10.643, 4.908], [14.48, 3.925, 9.064], [2.748, 7.983, 6.094], [5.672, 1.62, 3.916], [3.936, 10.934, 4.405], [13.266, 12.954, 2.337], [1.634, 3.951, 5.887], [3.319, 5.065, 9.061], [0.414, 0.349, 6.538], [7.084, 10.574, 4.663], [10.063, 2.327, 0.002], [7.423, 4.37, 12.274]], "Te": [[2.999, 2.593, 0.385], [12.987, 1.755, 6.753], [10.35, 7.399, 5.964], [11.863, 5.109, 6.194], [11.08, 4.108, 10.317], [10.298, 3.38, 7.738], [3.651, 4.524, 13.194], [11.352, 11.695, 12.682], [0.637, 0.064, 10.749], [14.427, 7.171, 4.985], [8.806, 10.031, 8.519], [12.589, 8.756, 3.548], [9.913, 7.801, 12.015], [13.23, 1.863, 10.576], [7.632, 10.64, 0.259], [3.355, 7.636, 11.883], [6.206, 4.985, 2.543], [10.621, 7.924, 8.739], [5.616, 9.19, 13.538], [8.413, 11.918, 12.447], [11.635, 0.441, 14.34], [13.849, 9.381, 10.387], [13.079, 6.805, 11.726], [12.074, 0.396, 2.942], [6.733, 8.812, 2.67], [2.899, 12.331, 10.482], [11.257, 14.665, 11.544], [5.157, 5.235, 6.038], [10.23, 11.338, 2.592], [8.413, 5.77, 10.314], [1.541, 8.813, 8.359], [0.75, 11.043, 5.462], [13.097, 12.549, 8.631], [3.618, 14.187, 1.899], [5.225, 7.975, 6.438], [12.907, 11.05, 6.247], [11.125, 14.725, 5.901], [8.9, 5.673, 3.149], [0.807, 14.732, 13.559], [4.108, 12.86, 12.935], [4.52, 10.236, 9.575], [10.554, 13.496, 8.388], [14.369, 10.948, 12.625], [7.457, 9.354, 11.071]]}}, "structure_relaxed_by_dft": {"cubic_cell_side_angstrom": 14.913, "positions_angstrom": {"Sb": [[2.807, 6.509, 0.758], [5.429, 14.173, 7.921], [1.913, 2.93, 8.352], [1.874, 1.655, 4.876], [14.816, 4.582, 3.006], [1.343, 5.93, 10.457], [13.777, 8.955, 14.821], [4.158, 10.047, 1.968], [9.075, 1.935, 12.132], [12.012, 6.093, 0.636], [5.285, 13.242, 4.082], [7.436, 1.765, 5.845], [5.96, 14.487, 11.506], [7.632, 1.478, 1.85], [6.137, 3.001, 9.703], [0.825, 13.411, 3.777]], "Se": [[11.203, 9.531, 14.642], [7.486, 13.921, 6.39], [2.682, 7.994, 2.866], [5.884, 11.215, 7.908], [7.636, 4.782, 5.995], [5.757, 7.055, 0.343], [14.068, 1.879, 14.24], [6.091, 12.432, 1.039], [1.98, 12.353, 1.603], [3.239, 4.203, 2.399], [6.414, 7.235, 9.971], [9.416, 5.663, 0.613], [7.238, 0.539, 13.54], [0.283, 5.58, 0.68], [6.579, 3.498, 0.558], [5.209, 1.962, 7.262], [9.39, 2.809, 3.341], [12.347, 4.158, 2.332], [1.267, 4.112, 12.372], [12.384, 5.014, 13.214], [7.974, 1.144, 9.668], [14.363, 10.257, 2.196], [4.357, 1.548, 10.967], [0.216, 1.934, 2.862], [14.435, 7.722, 7.769], [3.613, 13.759, 6.118], [2.083, 8.342, 13.875], [9.932, 14.216, 2.477], [9.803, 10.471, 4.281], [14.6, 4.006, 9.196], [2.992, 8.242, 6.378], [5.802, 1.527, 3.788], [4.0, 10.964, 4.356], [13.392, 13.142, 2.701], [1.671, 4.016, 5.98], [3.39, 4.97, 9.184], [0.235, 0.453, 6.567], [7.462, 10.518, 4.457], [10.353, 2.432, 14.734], [7.326, 4.09, 12.216]], "Te": [[2.746, 2.586, 0.452], [12.931, 1.862, 6.862], [9.855, 7.404, 7.098], [11.527, 5.261, 6.523], [11.12, 3.975, 10.561], [10.224, 3.295, 8.002], [3.568, 4.454, 13.367], [11.436, 11.753, 13.158], [0.74, 0.197, 10.822], [14.598, 7.169, 5.283], [8.576, 10.422, 8.499], [12.925, 8.754, 3.716], [10.766, 8.201, 11.436], [13.336, 1.842, 10.709], [7.67, 10.561, 0.339], [3.552, 7.448, 11.994], [5.925, 4.913, 2.554], [11.329, 9.036, 8.839], [5.84, 9.092, 13.601], [8.68, 11.984, 12.613], [11.898, 0.471, 14.528], [14.387, 9.893, 10.779], [13.403, 7.238, 11.954], [12.316, 0.611, 2.811], [6.752, 8.71, 2.613], [2.725, 12.502, 10.467], [11.466, 14.692, 11.69], [5.224, 5.444, 5.845], [10.391, 11.734, 2.112], [8.369, 5.643, 10.415], [1.716, 9.075, 8.588], [0.738, 11.295, 5.756], [12.923, 12.897, 8.757], [3.632, 14.304, 1.85], [5.404, 7.951, 7.002], [13.014, 11.348, 6.404], [11.122, 0.119, 5.768], [8.868, 5.336, 3.108], [0.99, 0.179, 13.677], [3.796, 13.106, 12.947], [4.431, 10.275, 9.8], [10.35, 13.502, 8.034], [14.725, 11.163, 13.226], [7.798, 9.606, 11.067]]}}, "run_times": ["melt and quench on a learned NEP in LAMMPS, and an anneal on PET-MAD-S 1.6, 6 runs (100 atoms): 721 to 1,204 s each on 4 vCPUs (AMD EPYC, Intel Xeon).", "r²SCAN+rVV10 relaxation in VASP, 6 runs (100 atoms): 900 to 4,680 s each on 16 vCPUs (AMD EPYC, Intel Xeon).", "a step, with no result, 4 runs: 100 to 359 s each on 16 vCPUs (AMD EPYC, Intel Xeon).", "r²SCAN+rVV10 elastic constants in VASP, 6 runs (100 atoms): 1,065 to 2,953 s each on 16 vCPUs (AMD EPYC, Intel Xeon).", "HSE06 levels in VASP, 4 runs (100 atoms): 230 to 343 s each on 16 vCPUs (AMD EPYC, Intel Xeon).", "r²SCAN optical spectrum in VASP, 4 runs (100 atoms): 676 to 1,081 s each on 16 vCPUs (AMD EPYC, Intel Xeon)."]}